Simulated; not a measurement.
{"formula": "ScTiIrZn", "space_group": "F-43m", "property": "optical response and colour of a metal", "method": {"name": "r²SCAN", "program": "dft", "known_error": "In our tests on 21 metals, its reflectance near 633 nm missed the measured one by 4 percentage points in the median, but by 19 to 28 in copper, TiN and AuAl₂, and in an earlier test by 38 in VN."}, "notes": ["The spectrum is that of independent particles, without local fields or spin–orbit coupling. The free electrons' damping isn't calculated, but taken as 0.1 eV. The transitions between bands are smeared by 0.1 eV, and their lifetimes, which would smooth peaks and dips, are left out.", "A reflectance is a flat surface's at normal incidence, and the colour is that of its mirror reflection in daylight. They and ε are means over polarisations. The film is free-standing and has that mean ε, and the sunlight is AM1.5G. The sphere is far smaller than the wavelength, and a value for a range is a mean over photon energy. The dip is the lowest clear local minimum from 390 to 750 nm, and its place is only rough.", "The lowest plasmon is taken as the first energy at which ε₁ rises through zero with an ε₂ under 2, or under 5 if that zero is sharp. The strongest peak of energy loss can lie far higher. Over 8 eV ε₁ often grazes zero, so the plasmon can be many eV wide, and another zero could have counted. Its energy hasn't been tested against measurement."], "structure": {"cell": {"a": 6.372}, "sites": [["Sc", "4a", 0, 0, 0], ["Ti", "4b", 0.5, 0.5, 0.5], ["Ir", "4c", 0.25, 0.25, 0.25], ["Zn", "4d", 0.75, 0.75, 0.75]], "relaxed_in": "r²SCAN", "starting_structure": "a calculated one from the Alexandria database"}, "values": {"unscreened_plasma_energy_of_free_electrons_eV": 2.36, "lowest_plasmon_eV": 14.53, "interband_onset_eV": null, "reflectance_percent": {"450 nm": 33, "550 nm": 47, "633 nm": 49, "650 nm": 50}, "permittivity_at_633_nm": {"ε1": -0.21, "ε2": 14}, "dip_in_reflectance": {"wavelength_nm": 470, "reflectance_percent": 31}, "interband_ε2": {"0.5 eV": 61, "0.75 eV": 53, "1 eV": 44, "1.25 eV": 35, "1.5 eV": 27, "2 eV": 14, "3 eV": 13, "5 eV": 12}, "plasmonic_quality_−ε1/ε2_at_633_nm": 0.01, "colour_CIELAB": {"L*": 73, "a*": 2, "b*": 14, "C*": 14}, "sunlight_absorbed_by_an_opaque_piece_percent": 46, "daylight_through_a_10_nm_film_percent": 36, "absorption_of_a_small_sphere_in_water_um2_per_um3": {"400 to 700 nm": 16, "700 to 1350 nm": 5.1}, "mean_interband_ε2_from_800_to_2500_nm": 43}, "ground_state": {"method": "r²SCAN", "program": "dft", "energy_above_hull_meV_per_atom": 72, "magnetic_order": "none"}, "notes_on_the_results": {"notes": ["The mean ε₁ first rises through zero at 0.21 eV, but with an ε₂ of 77 that is too damped to count as a plasmon. The lowest zero that is sharp, or has little loss, is the plasmon at 14.53 eV.", "Up to 8 eV, the mean ε₂ of the transitions between bands has local peaks of 61 at 0.5 eV, 19 at 4.4 eV and 8.6 at 6.9 eV. It is already over 1 at 0.3 eV, the lowest energy that is looked at, so no onset is given. A clear window, in which it stays under 1 just above the plasmon, is looked for only where the plasmon lies under 5 eV.", "Between 0.5 and 5 eV, a small sphere of it in water absorbs with its most prominent peak at 2.40 eV, where its cross-section for each volume is 24 μm² per μm³ and ε is 0.68 + 8.8i. By 5 eV that cross-section has risen further, to 45. The sphere's plasmon needs ε₁ near −3.5 and a small ε₂."]}, "run_times": {"this_property": ["r²SCAN single point with independent-particle optics (4 atoms, 1,024 k-points, 64 bands, k·p interpolation between the k-points): 24 s on 4 vCPUs (AMD EPYC)."]}}